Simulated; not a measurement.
{"molecule": "Te(NMe2)(OH)", "what": "The cross section and rate for the ionisation of (dimethylamido)(hydroxo)tellurium by electrons, with its polarisability, in the gas", "formula": "C2H7NOTe", "ligands": {"NMe2": "dimethylamido", "OH": "hydroxo"}, "about": "Each species is calculated as one molecule in vacuum, in its lowest form found. Molecules are chosen to fill series, and some have never been made.", "series": ["The ions of M(NMe2)(OH), in the gas", "The ions of Te(OH)X, in the gas", "The ions of Te(NMe2)X, in the gas", "The ions of Te(NMe2)₂₋ₙ(OH)ₙ, in the gas"], "method": {"structure": "The lowest form found of the neutral, a singlet, from starts that the learned potential OrbMol-v2 proposed. It was relaxed in ωB97X-D3(BJ), in PySCF.", "cross_section": "The binary-encounter-Bethe (BEB) model of Kim and Rudd (Phys. Rev. A 50, 3954), a formula with no fitted constant, on the binding and kinetic energies of Hartree–Fock orbitals from PySCF 2.15.1. Those are in def2-TZVP. The level with the largest share (93%) of the orbital that ωB97X-D3(BJ)'s ion lacks is moved to ωB97M-V's vertical ionisation energy, as is any that lies above that, and the others keep Hartree–Fock's energies, which are often too deep. The rates depend strongly on those levels, so they're rougher than the peak. It's the total over all the ions that a collision gives, but leaves out excitation followed by autoionisation. Orbitals of like energies are listed together. Atoms beyond Ne have that basis uncontracted, and SBKJC core potentials, after Huo and Kim (Chem. Phys. Lett. 319, 576). Ionisation from those cores is left out.", "on_G₀W₀'s_levels": "The same sum, on ωB97X-D3(BJ)'s orbitals in that basis, with their binding energies from PySCF's G₀W₀ (density-fitted, by analytic continuation), and with no level moved. Each estimates a band of the photoelectron spectrum, without spin–orbit coupling, though beyond about 20 eV a real band often breaks up into satellites. Levels that DFT puts deeper than 40 eV only keep DFT's energies, and are marked so. A level's make-up is Löwdin's, in the free atoms' orbitals.", "dipole_and_polarisability": "ωB97M-V without its VV10 term, in PySCF, with all electrons in x2c-TZVPPall and diffuse functions. The polarisability is the electronic part alone, from the dipole in small static fields."}, "checks_against_measurements": ["On 13 measured peak cross sections of main-group molecules (etchants, CO2 and halides of Si, Ga, Ge and Sn), BEB on Hartree–Fock's levels is off by a mean of 1.54 Å² (20.6%), and it misses the limits that were set beforehand (20% in values, 50% in their differences, and 85% of those with the right sign). Its mean signed error is -9.8%, and its largest is 3.71 Å². Its differences between related molecules are 38% off, and 10 of the 11 that are clearly not zero have the right sign. On those 13, BEB on G₀W₀'s levels is off by 22.7%, and misses the limits too. On 7 more (alcohols, oxides of nitrogen and C2H2), which are too few to judge, the two are off by 12.5% and 20.6%, or 16.1% and 19.5% with a rough value for SiMe4.", "The rates, and the cross sections away from the peak, aren't checked.", "On 240 measured photoelectron bands up to 20 eV, of 50 small closed-shell molecules with no metal (matched in order), G₀W₀ is off by a mean of 0.24 eV (1.6%) and at most 1.0 eV, which passes the limit of 3% that was set beforehand. On 58 measured first bands of closed shells, many with heavy atoms, G₀W₀ is off by a mean of 0.15 eV (1.3%) and at most 0.5 eV, which passes the limit of 3% that was set beforehand. Radicals' aren't checked.", "On 16 measured polarisabilities (of hydrides, halides, three metallocenes and OsO4), ωB97M-V is off by a mean of 0.31 Å³ (3.6%), which passes the limit of 6% that was set beforehand, as do its trends. It had no case like this one, so this counts as unchecked."], "vertical_ionisation_energy_eV": {"ωB97M-V": 8.19, "PBE0-D3(BJ)": 8.07, "r²SCAN-D4": 7.98, "B2GP-PLYP-D3(BJ)": 8.1, "CCSD(T)": 8.18}, "Hartree–Fock_orbitals_[binding_eV,kinetic_eV,electrons]": [[8.2, 16.1, 2, "moved to the ionisation energy"], [10.2, 42.9, 2], [11.8, 37.6, 2], [13.9, 51.8, 2], [14.2, 38.8, 4], [14.9, 27.7, 2], [16.6, 35.1, 4], [17.1, 26.8, 2], [17.8, 41.5, 2], [20.9, 31.0, 2], [24.0, 30.8, 2], [26.1, 37.0, 2], [32.8, 46.3, 2], [35.8, 69.7, 2], [306.2, 435.9, 4], [423.6, 601.9, 2], [559.3, 794.5, 2]], "BEB_cross_section_Å²": {"10 eV": 0.573, "12 eV": 1.37, "15 eV": 2.73, "20 eV": 5.58, "30 eV": 9.84, "50 eV": 13.3, "70 eV": 14.0, "100 eV": 13.5, "200 eV": 10.7, "500 eV": 6.24, "1000 eV": 3.78}, "its_peak": {"eV": 72, "Å²": 14.0}, "BEB_rate_coefficient_for_Maxwellian_electrons_m³_per_s": {"kT = 2 eV": {"value": 7.1e-16, "with_the_methods'_highest_and_lowest_ionisation_energies": [7.1e-16, 8e-16]}, "kT = 3 eV": {"value": 4.3e-15, "with_the_methods'_highest_and_lowest_ionisation_energies": [4.3e-15, 4.6e-15]}, "kT = 5 eV": {"value": 2.3e-14, "with_the_methods'_highest_and_lowest_ionisation_energies": [2.3e-14, 2.4e-14]}, "kT = 10 eV": {"value": 1e-13, "with_the_methods'_highest_and_lowest_ionisation_energies": [1e-13, 1.1e-13]}}, "on_G₀W₀'s_levels": {"G₀W₀_levels_[binding_eV,kinetic_eV,electrons,make-up]": [[8.1, 17.9, 2, "91% Te 5p"], [9.1, 44.6, 2, "66% N 2p"], [11.0, 47.8, 2, "49% O 2p"], [12.3, 46.2, 2, "66% O 2p, 20% Te 5p"], [12.9, 43.6, 2, "42% O 2p"], [13.4, 34.3, 2, "53% C 2p, 32% H 1s"], [14.1, 28.4, 2, "59% C 2p, 37% H 1s"], [15.2, 38.2, 2, "30% O 2p, 25% C 2p"], [15.5, 34.7, 2, "45% C 2p, 28% N 2p"], [15.8, 26.4, 2, "49% C 2p, 24% H 1s"], [16.4, 39.2, 2, "35% O 2p, 21% C 2p"], [19.1, 34.5, 2, "24% Te 5s, 22% H 1s"], [21.3, 28.2, 2, "32% Te 5s"], [23.2, 38.2, 2, "48% C 2s, 31% H 1s"], [27.9, 47.4, 2, "45% N 2s, 23% C 2s"], [30.4, 68.8, 2, "71% O 2s"], [280.2, 435.5, 4, "99% C 1s", "DFT's"], [392.5, 601.4, 2, "100% N 1s", "DFT's"], [522.8, 793.9, 2, "100% O 1s", "DFT's"]], "BEB_cross_section_Å²": {"10 eV": 0.715, "12 eV": 1.64, "15 eV": 3.37, "20 eV": 6.76, "30 eV": 11.5, "50 eV": 15.2, "70 eV": 15.8, "100 eV": 15.2, "200 eV": 11.9, "500 eV": 6.91, "1000 eV": 4.17}, "its_peak": {"eV": 70, "Å²": 15.8}, "BEB_rate_coefficient_for_Maxwellian_electrons_m³_per_s": {"kT = 2 eV": 8.6e-16, "kT = 3 eV": 5.2e-15, "kT = 5 eV": 2.7e-14, "kT = 10 eV": 1.2e-13}, "agreement": "Its first level, at 8.09 eV, is 1% below ωB97M-V's vertical ionisation energy without its spin–orbit shift. Its peak is 13% above that on Hartree–Fock's levels, and its rate at kT = 3 eV is 21% above theirs."}, "in_ωB97M-V": {"dipole_moment_D": 1.67, "mean_polarisability_Å³": 11.8}, "atoms_in_ωB97X-D3(BJ)_Å": "Te 0.000 0.000 0.000; C -1.052 -1.410 2.372; N -0.538 -1.593 1.023; C 0.273 -2.796 0.889; H -1.697 -0.532 2.409; H -1.643 -2.287 2.660; H -0.248 -1.288 3.112; H 1.171 -2.762 1.521; H 0.585 -2.921 -0.148; H -0.319 -3.669 1.184; O 1.663 0.505 0.933; H 1.451 1.103 1.657", "run_times": ["ωB97X-D3(BJ) relaxations of a neutral species, with its vibrations, and its single points in four functionals and with spin–orbit coupling, and its ions at that structure, its Hartree–Fock orbitals and its dipole in small fields, in PySCF (12 atoms): 583 s on 8 vCPUs (AMD EPYC).", "ωB97X-D3(BJ) single points of a neutral and its cation, with the neutral's Hartree–Fock orbitals and G0W0 levels, in PySCF (12 atoms): 41 s on 4 vCPUs (Intel Xeon)."]}